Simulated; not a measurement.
{"formula": "LiNbCl6", "space_group": "R-3", "property": "point defect", "of": {"defect": "interstitial Nb"}, "method": {"name": "r²SCAN+rVV10 supercell at one k-point, searched from several starting structures in PBEsol, corrected for its size, and set against HSE06's band edges", "program": "VASP 6.6.1, with our DFT code for the band edges and the permittivity, and pydefect 0.10.1 for the correction"}, "notes": ["Charges from +5 to −1 were calculated, in a supercell of 48 atoms whose images lie 10.9 Å apart. There, at one mean-value k-point, away from Γ, VASP relaxed 17 defect structures with PBEsol, and then, with r²SCAN+rVV10, the best at each charge that the defect held. A relaxation stops, often at its first step in the second functional, once it is predicted to gain under 4 meV more in the first or 8 meV in the second, and that gain is counted. One that runs out of steps may have up to 50 meV left. The size correction (after Kumagai and Oba) uses a static permittivity of 13.7 to 18.7 by axis.", "Each charge's spin was chosen at a k-point that splits degenerate levels, and in PBEsol unless another came close there, so a higher one may be the true one. Only its likeliest places were calculated, so a lower one may have been missed. Only the nearest neighbours are listed, so longer bonds may be left out.", "The remaining notes are on the crystal's structure and ground state.", "The gap of a halide in r²SCAN+rVV10 is typically 25 to 35% too narrow, by our tests."], "caution": "Some of these results are doubtful; see the notes after them.", "structure": {"cell": {"a": 6.137, "c": 16.871}, "sites": [["Li", "3a", 0, 0, 0], ["Nb", "3b", 0, 0, 0.5], ["Cl", "18f", 0, 0.3153, 0.5805]], "relaxed_in": "r²SCAN+rVV10", "starting_structure": "a calculated one from the Alexandria database"}, "values": {"stable_charges": null, "transition_levels": null, "formation_energy_with_fermi_level_at_valence_band_top_eV": null, "formation_energy_with_fermi_level_in_mid_gap_eV": null}, "ground_state": {"method": "r²SCAN+rVV10", "program": "our DFT code", "energy_above_hull_meV_per_atom": 21, "magnetic_order": "none"}, "notes_on_the_results": {"notes": ["The band edges are HSE06's, by our DFT code, 3.1 eV apart. Aligned by the mean electrostatic potential, HSE06's valence-band top lies 0.51 eV below r²SCAN+rVV10's, and its conduction-band bottom 0.28 eV above r²SCAN+rVV10's, whose gap is 2.33 eV with the supercell's settings. Unless it is said below, a deep level stays put while those edges move, so its depth changes by that edge's shift.", "The defect's levels aren't settled, since at a charge of +5, +3 and +2 the whole cell rearranged. Started from the same rearrangement, the perfect supercell falls by 0.28 eV in PBEsol, so at the search's rough settings the crystal itself isn't stable.", "The study goes on without counting those runs of the defect, so none of the numbers below is settled. That leaves no calculated state at a charge of +5, though one there may be stable. It may lie far lower, so any formation energy below may be far too high, and any charge beyond those that were calculated is a guess. As the Fermi level rises through the gap, the defect's charge goes from +4 to +3, then +2, then +1, then 0, then −1. (+4/+3) lies 1.07 eV above the valence-band top and 2.06 eV below the conduction-band bottom. (+3/+2) lies 1.98 eV above the valence-band top and 1.15 eV below the conduction-band bottom. (+2/+1) lies 2.63 eV above the valence-band top and 0.50 eV below the conduction-band bottom. (+1/0) lies 2.76 eV above the valence-band top and 0.37 eV below the conduction-band bottom. (0/−1) lies 3.10 eV above the valence-band top and 0.03 eV below the conduction-band bottom.", "At a charge of +3, it has 6 Cl at 2.45 Å and 1 Nb at 2.86 Å. At a charge of +2, with one unpaired electron and 83% of the atoms' spin on one Nb, it has 6 Cl at 2.46 to 2.53 Å and 1 Nb at 2.82 Å. At a charge of +4, with one unpaired electron and 63% of the atoms' spin on one Nb, it has 6 Cl at 2.37 to 2.48 Å. At a charge of +1, with two unpaired electrons and 71% of the atoms' spin on two Nb, it has 6 Cl at 2.42 to 2.60 Å, and one Li atom has moved 0.8 Å away from it. At a charge of 0, with one unpaired electron and 56% of the atoms' spin on one Nb, it has 6 Cl at 2.43 to 2.57 Å, and 2 Li atoms have moved 0.7 to 0.8 Å off their sites.", "Formation energy, not settled: −1.04 eV with the Fermi level in mid-gap (−6.80 eV at the valence-band top and 1.61 eV at the conduction-band bottom), under the conditions of growth that favour the defect most, with a chemical potential, counted from the element at 0 K, of −2.58 eV for Nb, in equilibrium with solid NbCl₅ from the Materials Project and solid NbCl₄ from the Materials Project. Under the conditions that favour it least, it costs 0.89 eV more. Where the energy is below zero, the defect would form until it had moved the Fermi level. These energies put the crystal 21 meV per atom above its competing phases of other formulas, which is within the functional's error, so it is taken as level with them, which narrows the chemical potentials' range or fixes them.", "At a charge of +2 the defect can capture a hole from the valence-band top, which frees 1.98 eV. Its luminescence isn't settled, since its levels aren't, so these numbers are only for information. The atoms then move, by 2.4 amu^½ Å in mass-weighted distance, and give 0.54 eV to phonons, so the emission peaks at 1.45 eV. Of that relaxation, 0.28 eV is the correction for the cell's size, mostly for the ions' polarisation beyond it. The motion and its forces are only those within the cell. By the forces that set off that motion, the phonons' mean energy is 35 meV, and so the Huang–Rhys factor is 15. That makes the band 0.32 eV wide at half its height in the cold, and 0.42 eV at 300 K. The two states' parabolas cross 0.97 eV up, which is the classical barrier to capture without light. Any error in HSE06's gap passes into these energies.", "At a charge of +5, +3 and +2 at least one starting structure didn't settle, or rearranged the whole cell, and is left out. Where Nb has a partly filled d or f shell, its levels are less sure, since r²SCAN misplaces such a shell. The spin isn't settled, since with no unpaired electrons the charge of +1 lies only about 0.11 eV higher than with two. (0/−1) lies inside r²SCAN+rVV10's own conduction band, and is in the gap only if it really stays put while that edge moves to HSE06's.", "These further numbers aren't settled. States at a charge of +5, +3 and +2 aren't counted, since the whole cell rearranged. If they are counted, then by r²SCAN+rVV10's own states, at +5, +4, +3, +2, +1, 0 and −1, (+5/+3) lies 1.43 eV above the valence-band top, (+3/+2) lies 0.66 eV below the conduction-band bottom and (+2/0) lies 0.26 eV below the conduction-band bottom. A rearranged cell's energy may include the 0.28 eV that the perfect supercell gains too. The formation energy in mid-gap is then −1.87 eV, under the conditions of growth that favour the defect most."], "on_the_method": {"known_error": "This sort of defect wasn't checked systematically, but donors' levels deeper than 0.1 eV were 0.4 eV from measured ones on average, and anion vacancies' 0.6 eV; formation energies were 0.5 eV off for Schottky and Frenkel pairs, nearly all in halides, and a like calculation of neutral oxygen vacancies was 0.8 eV off."}}, "run_times": {"this_property": ["Our DFT code, r²SCAN single point, 2 runs (8 atoms): 3 s (4×4×4 k-mesh) and 5 s (6×6×6 k-mesh) on 4 vCPUs (Intel Xeon).", "Our DFT code, r²SCAN single point with band energies, 4 runs (8 atoms): from 4 s (4×4×4 k-mesh, bands at 26 k-points) to 5 s (4×4×4 k-mesh, bands at 30 k-points) on 4 vCPUs (Intel Xeon), summing to 18 s.", "Our DFT code, HSE06 single point with band energies (8 atoms, 4×4×4 k-mesh, bands at 3 k-points): 22 s on 16 vCPUs (AMD EPYC).", "Our DFT code, r²SCAN DFPT Γ-point phonons, permittivity and Born charges with their ground state (8 atoms, 98 k-points, further k-points of its own for the field's response): 18 s on 16 vCPUs (AMD EPYC).", "pydefect, finite-size charge corrections, 26 runs: 2 to 3 s each on 4 vCPUs (AMD EPYC), summing to 58 s.", "Its runs, timed or not, include those on the perfect crystal, and any on an element, but not those behind its hull of competing phases."]}}